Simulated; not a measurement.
{"material": "amorphous Ba₀.₆Ta₀.₄O₁.₆ on monolayer MoSe₂", "family": "amorphous insulators on monolayer channels", "design": {"channel": "MoSe2", "host": "Ba", "guest": "Ta", "share": 0.4, "nitrogen": 0}, "what": "one periodic stack of amorphous Ba₀.₆Ta₀.₄O₁.₆ and monolayer MoSe₂, with two interfaces", "formula": "Ba27Mo12Ta18H8O76Se24", "method": "A stack is periodic, with one perfect trigonal prismatic sheet of 12 formula units between the two faces of a film of the insulator. The film was melted and quenched alone by the learned potential PET-MAD, with every mass set to 25 u, and four hydrogens on each face, which extra anions balance (two H₂O in an oxide). Restraints kept it within 21 Å, the anions apart, and each hydrogen on an anion near its face. That potential, with D3's dispersion, laid the sheet on the film and set the stack's height. Then r²SCAN+rVV10 relaxed its atoms for up to about eight steps at Γ, and r²SCAN at one other k-point lined up the sheet and the film's middle by the potentials at their atoms. The insulator's edges are medians over 6 cells of the glass alone, which PET-MAD quenched and r²SCAN relaxed. They are from PBE0 with 1/ε∞ of exact exchange, in one snapshot of PET-MAD's zero-point and 300 K vibrations. The sheet is cut from the 2H crystal, as r²SCAN+rVV10 relaxes that. Its edges are the free sheet's in HSE06, each moved as spin–orbit coupling moves r²SCAN's. The code is our DFT code, but for the crystal, the spin–orbit shifts and the glass's ε∞, which are VASP's.", "check_against_measurements": {"summary": "This method failed its check, against 20 barriers for holes by photoemission on MoS₂ and WS₂ of one or more layers. A change of insulator was 1.31 eV off (root mean square), where 0.5 was allowed and predicting no change gives 1.28. The values were 1.0 eV off, and the worst, one each of TiO₂ and ZnO, 2.5 eV. Three changes of channel on silica were 0.95 eV off, against 0.57. Six conduction edges by internal photoemission were from 0.4 eV too low to 1.4 eV too high. These figures are from before hydrogen was tethered to the anions in the melt. The channel's gap, which the barrier for electrons subtracts, is unchecked, as are the density, the permittivity and the bonds.", "properties": {}}, "caveats": ["The barriers rest on the dipoles of the film's faces, which the potential and the assumed amount of hydrogen set, and the standard errors leave that out. The potential feels no long-range field, and nothing keeps a film unpolarised. So a stack's barriers are for the film's middle, between faces whose own can differ by 2 eV. An insulator that is grown on a sheet may meet it quite differently, and its screening of the sheet's gap isn't included.", "A stack has a gap if r²SCAN gives it over 0.3 eV at its one k-point. The others are averaged in, and the mean is unsound if they are the majority.", "By our own rule, a cell is partly crystallised if its cations' strongest Bragg peak is over half a perfect crystal's. Glassy ones have 0.15 to 0.4 of it, and some lie between.", "The hybrid's gaps of these glasses can miss those of real films by about 2 eV either way. Silica's is 9.9 eV against a measured 8.9 (Afanas'ev and Stesmans, 2000).", "The quick quench leaves defects in some films, such as molecules of water, or silicon with under four anions."], "this_stack": {"electron_barrier_ev": 3.006, "hole_barrier_ev": 1.104, "r2scan_gap_at_one_k_point_ev": 1.751}, "mean_of_all_stacks": {"electron_barrier_ev": 3.203, "hole_barrier_ev": 0.907, "percent_with_a_gap": 100.0}, "partly_crystallised": false, "strongest_bragg_peak_of_the_cations": 0.196, "closest_pair_across_without_hydrogen": {"atoms": "Se–O", "angstrom": 3.04}, "hydrogens_on_no_anion": 0, "oxygens_with_two_or_more_hydrogens": 0, "quench_ps": 15.6, "structure_from_learned_potential": {"lattice_angstrom": [[11.46, 0.0, 0.0], [-5.73, 9.924, 0.0], [0.0, 0.0, 27.913]], "sites_fractional": [["Mo", 0.1564, 0.6751, 0.0634], ["Se", 0.823, 0.3423, 0.0039], ["Se", 0.8217, 0.342, 0.123], ["Mo", 0.3219, 0.0107, 0.0632], ["Se", 0.9893, 0.6768, 0.0049], ["Se", 0.9901, 0.6758, 0.1226], ["Mo", 0.1554, 0.1761, 0.0644], ["Se", 0.8237, 0.8438, 0.005], ["Se", 0.8229, 0.8427, 0.1238], ["Mo", 0.3231, 0.5083, 0.0637], ["Se", 0.989, 0.175, 0.0046], ["Se", 0.9892, 0.1764, 0.1237], ["Mo", 0.4905, 0.8429, 0.0635], ["Se", 0.1559, 0.5079, 0.0046], ["Se", 0.1546, 0.5069, 0.1221], ["Mo", 0.4883, 0.3421, 0.0634], ["Se", 0.1544, 0.0104, 0.0051], ["Se", 0.1572, 0.0103, 0.1237], ["Mo", 0.6566, 0.6775, 0.0641], ["Se", 0.3217, 0.3417, 0.0043], ["Se", 0.3232, 0.3428, 0.1233], ["Mo", 0.8234, 0.01, 0.0644], ["Se", 0.4896, 0.6756, 0.0044], ["Se", 0.4887, 0.6757, 0.123], ["Mo", 0.6571, 0.1762, 0.0634], ["Se", 0.3228, 0.8433, 0.0041], ["Se", 0.323, 0.8445, 0.1214], ["Mo", 0.8228, 0.5076, 0.0637], ["Se", 0.4896, 0.1763, 0.004], ["Se", 0.4894, 0.1762, 0.1226], ["Mo", 0.9901, 0.8447, 0.0644], ["Se", 0.6574, 0.5107, 0.0053], ["Se", 0.6545, 0.5083, 0.1218], ["Mo", 0.9875, 0.3404, 0.0637], ["Se", 0.6574, 0.0089, 0.0045], ["Se", 0.6555, 0.0097, 0.123], ["Ba", 0.8578, 0.3582, 0.8304], ["O", 0.0577, 0.6168, 0.433], ["O", 0.8555, 0.605, 0.863], ["Ta", 0.3826, 0.8195, 0.8121], ["Ta", 0.0952, 0.5335, 0.7089], ["O", 0.8948, 0.3448, 0.2432], ["Ba", 0.2309, 0.3936, 0.823], ["Ba", 0.9481, 0.9928, 0.5291], ["O", 0.8401, 0.4225, 0.3245], ["O", 0.3595, 0.0396, 0.6651], ["Ta", 0.36, 0.673, 0.6478], ["O", 0.0247, 0.9194, 0.8093], ["Ba", 0.2567, 0.32, 0.6434], ["O", 0.8008, 0.9141, 0.3404], ["O", 0.589, 0.0832, 0.3065], ["O", 0.3444, 0.3726, 0.5388], ["Ba", 0.6046, 0.0665, 0.7179], ["O", 0.1257, 0.3641, 0.7357], ["O", 0.1994, 0.4834, 0.4906], ["O", 0.2045, 0.0676, 0.3373], ["O", 0.4181, 0.3891, 0.2516], ["O", 0.4516, 0.5399, 0.4242], ["O", 0.7268, 0.7054, 0.8057], ["O", 0.9053, 0.6316, 0.5861], ["Ta", 0.3176, 0.2341, 0.2873], ["O", 0.0772, 0.4641, 0.8823], ["O", 0.0238, 0.7937, 0.5078], ["O", 0.3416, 0.6436, 0.8166], ["O", 0.2906, 0.6484, 0.7154], ["O", 0.6738, 0.6034, 0.5359], ["O", 0.1992, 0.9013, 0.4132], ["O", 0.0428, 0.1077, 0.7023], ["O", 0.8373, 0.0085, 0.4458], ["O", 0.4188, 0.0791, 0.5621], ["O", 0.3003, 0.3653, 0.3487], ["Ba", 0.9025, 0.3488, 0.5922], ["Ta", 0.6791, 0.9833, 0.327], ["O", 0.267, 0.177, 0.8292], ["O", 0.0571, 0.9938, 0.6181], ["Ta", 0.1138, 0.0389, 0.8582], ["O", 0.5708, 0.8741, 0.4924], ["O", 0.5529, 0.4164, 0.8988], ["O", 0.8538, 0.1515, 0.3125], ["O", 0.252, 0.85, 0.7849], ["Ta", 0.9055, 0.9612, 0.6539], ["O", 0.6554, 0.6933, 0.8948], ["O", 0.2414, 0.8249, 0.3195], ["Ta", 0.5276, 0.3659, 0.7609], ["Ba", 0.0394, 0.6225, 0.2468], ["O", 0.4923, 0.476, 0.8056], ["Ta", 0.121, 0.8811, 0.3365], ["Ta", 0.7, 0.0399, 0.4681], ["O", 0.7852, 0.8812, 0.6018], ["O", 0.6452, 0.1615, 0.4472], ["O", 0.3698, 0.3157, 0.7257], ["O", 0.0609, 0.2508, 0.565], ["O", 0.9831, 0.3374, 0.3833], ["Ba", 0.6867, 0.5919, 0.6357], ["Ba", 0.2205, 0.5415, 0.4004], ["O", 0.7924, 0.5654, 0.2278], ["Ba", 0.0262, 0.1269, 0.3788], ["O", 0.7909, 0.4337, 0.516], ["Ta", 0.9471, 0.3459, 0.3174], ["Ba", 0.7614, 0.7426, 0.2775], ["Ba", 0.7602, 0.9462, 0.8477], ["O", 0.6638, 0.4041, 0.817], ["O", 0.3473, 0.1213, 0.249], ["Ta", 0.4748, 0.1627, 0.6203], ["Ba", 0.4121, 0.9348, 0.2462], ["O", 0.6065, 0.9471, 0.389], ["Ba", 0.1107, 0.7162, 0.8827], ["O", 0.8437, 0.8109, 0.6922], ["O", 0.1346, 0.2181, 0.2776], ["O", 0.782, 0.1202, 0.5258], ["Ba", 0.4525, 0.077, 0.3842], ["O", 0.2822, 0.6825, 0.219], ["Ta", 0.9589, 0.2146, 0.7174], ["Ba", 0.5418, 0.6787, 0.7473], ["O", 0.6075, 0.5673, 0.3432], ["Ba", 0.8018, 0.4082, 0.4182], ["Ba", 0.3668, 0.5663, 0.277], ["O", 0.4986, 0.1862, 0.7666], ["O", 0.8337, 0.0874, 0.6651], ["O", 0.0283, 0.5348, 0.7698], ["O", 0.5293, 0.3374, 0.4212], ["O", 0.1219, 0.4896, 0.3048], ["O", 0.4857, 0.3285, 0.6155], ["O", 0.9301, 0.3518, 0.6873], ["O", 0.6472, 0.1893, 0.6292], ["Ba", 0.2334, 0.0506, 0.7415], ["Ba", 0.5157, 0.303, 0.51], ["O", 0.016, 0.8241, 0.2821], ["Ta", 0.4724, 0.4272, 0.3787], ["O", 0.1316, 0.187, 0.4691], ["O", 0.5144, 0.8313, 0.6726], ["Ta", 0.6785, 0.5644, 0.8499], ["Ba", 0.9239, 0.6947, 0.758], ["Ba", 0.4518, 0.6348, 0.5267], ["O", 0.8518, 0.1562, 0.7708], ["O", 0.3506, 0.7552, 0.5911], ["O", 0.1785, 0.9627, 0.9017], ["Ba", 0.6998, 0.7578, 0.4131], ["O", 0.0551, 0.6575, 0.6821], ["O", 0.1733, 0.5101, 0.6416], ["Ta", 0.0378, 0.762, 0.4398], ["O", 0.6604, 0.4883, 0.7202], ["O", 0.005, 0.1047, 0.8793], ["O", 0.7019, 0.1396, 0.8807], ["O", 0.9631, 0.7899, 0.3796], ["O", 0.5583, 0.9022, 0.7859], ["Ba", 0.4707, 0.1521, 0.869], ["Ta", 0.8358, 0.611, 0.524], ["O", 0.5757, 0.8382, 0.2844], ["O", 0.4673, 0.2786, 0.3309], ["Ba", 0.1519, 0.8231, 0.6049], ["Ta", 0.1779, 0.3224, 0.5133], ["O", 0.392, 0.8828, 0.873], ["Ba", 0.6398, 0.3205, 0.2612], ["Ba", 0.6114, 0.9605, 0.5903], ["O", 0.8347, 0.6454, 0.4526], ["O", 0.4489, 0.5805, 0.6319], ["H", 0.0723, 0.1562, 0.2546], ["H", 0.2913, 0.6632, 0.1862], ["H", 0.9142, 0.2935, 0.2206], ["H", 0.7683, 0.5606, 0.1946], ["H", 0.5129, 0.4395, 0.9246], ["H", 0.7171, 0.1414, 0.9147], ["H", 0.6232, 0.6705, 0.9271], ["H", 0.0617, 0.4149, 0.9118]]}, "structure_after_r2scan": {"lattice_angstrom": [[11.46, 0.0, 0.0], [-5.73, 9.924, 0.0], [0.0, 0.0, 27.913]], "sites_fractional": [["Mo", 0.1383, 0.7177, 0.0572], ["Se", 0.8033, 0.3831, 0.9968], ["Se", 0.8045, 0.3831, 0.1167], ["Mo", 0.3039, 0.0495, 0.0579], ["Se", 0.9721, 0.7178, 0.9973], ["Se", 0.9719, 0.7175, 0.1167], ["Mo", 0.1378, 0.2169, 0.0574], ["Se", 0.8046, 0.8831, 0.9977], ["Se", 0.8056, 0.8836, 0.117], ["Mo", 0.3046, 0.5497, 0.0571], ["Se", 0.9706, 0.2151, 0.9972], ["Se", 0.9711, 0.2171, 0.1168], ["Mo", 0.4704, 0.8829, 0.0582], ["Se", 0.1378, 0.5505, 0.9975], ["Se", 0.1349, 0.5476, 0.1157], ["Mo", 0.4711, 0.3834, 0.0575], ["Se", 0.1388, 0.0509, 0.9978], ["Se", 0.1376, 0.0507, 0.1173], ["Mo", 0.6388, 0.717, 0.0575], ["Se", 0.3048, 0.3833, 0.9974], ["Se", 0.3044, 0.3836, 0.1171], ["Mo", 0.8047, 0.0497, 0.0576], ["Se", 0.4714, 0.7177, 0.998], ["Se", 0.4722, 0.7158, 0.1167], ["Mo", 0.6378, 0.2169, 0.0574], ["Se", 0.3059, 0.8843, 0.998], ["Se", 0.3035, 0.8831, 0.1176], ["Mo", 0.8055, 0.55, 0.0571], ["Se", 0.4699, 0.2157, 0.9983], ["Se", 0.4715, 0.2172, 0.1173], ["Mo", 0.9722, 0.8844, 0.0572], ["Se", 0.639, 0.5502, 0.9983], ["Se", 0.6381, 0.5497, 0.1167], ["Mo", 0.9692, 0.3817, 0.0565], ["Se", 0.6364, 0.0481, 0.9985], ["Se", 0.6382, 0.0507, 0.1174], ["Ba", 0.842, 0.3312, 0.819], ["O", 0.0669, 0.6049, 0.4347], ["O", 0.8521, 0.6122, 0.8836], ["Ta", 0.4118, 0.8146, 0.8238], ["Ta", 0.1009, 0.5306, 0.7143], ["O", 0.8991, 0.3293, 0.2419], ["Ba", 0.2386, 0.3829, 0.8235], ["Ba", 0.9526, 0.9823, 0.5308], ["O", 0.8466, 0.4114, 0.3242], ["O", 0.3654, 0.0379, 0.6718], ["Ta", 0.3597, 0.6585, 0.6504], ["O", 0.0474, 0.8772, 0.8146], ["Ba", 0.2619, 0.3066, 0.6456], ["O", 0.814, 0.9048, 0.3426], ["O", 0.6033, 0.0742, 0.3072], ["O", 0.3506, 0.3632, 0.5411], ["Ba", 0.5888, 0.041, 0.7239], ["O", 0.1197, 0.3546, 0.7417], ["O", 0.2043, 0.4714, 0.4918], ["O", 0.2114, 0.0532, 0.3364], ["O", 0.4293, 0.3793, 0.2527], ["O", 0.4572, 0.5283, 0.4259], ["O", 0.7395, 0.7169, 0.8143], ["O", 0.9096, 0.6231, 0.5866], ["Ta", 0.328, 0.2221, 0.2876], ["O", 0.0519, 0.4199, 0.8767], ["O", 0.0298, 0.7824, 0.508], ["O", 0.3146, 0.6304, 0.8276], ["O", 0.2967, 0.6362, 0.7197], ["O", 0.6821, 0.599, 0.5344], ["O", 0.2054, 0.8915, 0.4139], ["O", 0.0433, 0.0997, 0.7051], ["O", 0.8464, 0.9982, 0.4472], ["O", 0.4224, 0.0645, 0.568], ["O", 0.3079, 0.3547, 0.3498], ["Ba", 0.908, 0.3371, 0.597], ["Ta", 0.6917, 0.9724, 0.3276], ["O", 0.2516, 0.1499, 0.8394], ["O", 0.0596, 0.9827, 0.6204], ["Ta", 0.1086, 0.9951, 0.8659], ["O", 0.5758, 0.8619, 0.4923], ["O", 0.5654, 0.3967, 0.8971], ["O", 0.8661, 0.1395, 0.3112], ["O", 0.3203, 0.8963, 0.7988], ["Ta", 0.9084, 0.9576, 0.6546], ["O", 0.6112, 0.6648, 0.8959], ["O", 0.263, 0.8178, 0.3232], ["Ta", 0.5388, 0.3707, 0.7636], ["Ba", 0.0443, 0.604, 0.2418], ["O", 0.4977, 0.4692, 0.8094], ["Ta", 0.1349, 0.8669, 0.3371], ["Ta", 0.7069, 0.028, 0.4688], ["O", 0.7875, 0.8745, 0.6028], ["O", 0.6522, 0.1508, 0.4488], ["O", 0.3724, 0.3013, 0.7318], ["O", 0.0685, 0.2408, 0.5675], ["O", 0.9899, 0.3257, 0.3826], ["Ba", 0.689, 0.5905, 0.6324], ["Ba", 0.2273, 0.5296, 0.4008], ["O", 0.7974, 0.5538, 0.2239], ["Ba", 0.0371, 0.117, 0.3802], ["O", 0.7933, 0.422, 0.5171], ["Ta", 0.9533, 0.3341, 0.3169], ["Ba", 0.7789, 0.7261, 0.2836], ["Ba", 0.7392, 0.9275, 0.8663], ["O", 0.7161, 0.4587, 0.8076], ["O", 0.3617, 0.1116, 0.2495], ["Ta", 0.4807, 0.1547, 0.6253], ["Ba", 0.4231, 0.9216, 0.2489], ["O", 0.6202, 0.9394, 0.3897], ["Ba", 0.0991, 0.674, 0.868], ["O", 0.8337, 0.8077, 0.6941], ["O", 0.146, 0.2073, 0.2768], ["O", 0.7862, 0.1053, 0.5272], ["Ba", 0.462, 0.0656, 0.3852], ["O", 0.2911, 0.6728, 0.2164], ["Ta", 0.9574, 0.207, 0.7181], ["Ba", 0.5693, 0.6829, 0.7452], ["O", 0.6166, 0.5554, 0.3464], ["Ba", 0.8092, 0.3958, 0.4192], ["Ba", 0.3724, 0.5532, 0.2773], ["O", 0.5326, 0.2039, 0.7767], ["O", 0.8471, 0.0938, 0.6613], ["O", 0.0376, 0.5464, 0.775], ["O", 0.5343, 0.3241, 0.4234], ["O", 0.1268, 0.4772, 0.3029], ["O", 0.4952, 0.3214, 0.6174], ["O", 0.9307, 0.3533, 0.6935], ["O", 0.6497, 0.1751, 0.6352], ["Ba", 0.2385, 0.0429, 0.749], ["Ba", 0.5191, 0.288, 0.5125], ["O", 0.035, 0.8075, 0.281], ["Ta", 0.4788, 0.4151, 0.3809], ["O", 0.1408, 0.176, 0.4711], ["O", 0.5159, 0.8186, 0.6743], ["Ta", 0.6907, 0.5691, 0.8552], ["Ba", 0.9037, 0.6763, 0.7543], ["Ba", 0.4537, 0.6238, 0.5278], ["O", 0.8403, 0.1362, 0.7683], ["O", 0.3496, 0.7398, 0.5936], ["O", 0.1898, 0.9283, 0.9065], ["Ba", 0.7058, 0.7466, 0.4159], ["O", 0.0681, 0.6571, 0.685], ["O", 0.1738, 0.4959, 0.6468], ["Ta", 0.0445, 0.749, 0.44], ["O", 0.6521, 0.4963, 0.718], ["O", 0.9852, 0.0372, 0.8915], ["O", 0.7131, 0.1545, 0.8838], ["O", 0.9722, 0.7699, 0.3774], ["O", 0.576, 0.8783, 0.7913], ["Ba", 0.4612, 0.1181, 0.8723], ["Ta", 0.8424, 0.6011, 0.5239], ["O", 0.5882, 0.8259, 0.2856], ["O", 0.4748, 0.2675, 0.3323], ["Ba", 0.1584, 0.8161, 0.6056], ["Ta", 0.1841, 0.3114, 0.5153], ["O", 0.457, 0.8825, 0.8845], ["Ba", 0.6484, 0.3109, 0.2619], ["Ba", 0.6105, 0.9511, 0.5913], ["O", 0.8424, 0.6335, 0.4521], ["O", 0.4481, 0.5667, 0.6332], ["H", 0.0796, 0.1348, 0.2576], ["H", 0.3154, 0.6612, 0.1846], ["H", 0.9155, 0.2693, 0.2227], ["H", 0.7606, 0.5536, 0.1928], ["H", 0.4832, 0.394, 0.9066], ["H", 0.7441, 0.1857, 0.9159], ["H", 0.5531, 0.6225, 0.9228], ["H", 0.0231, 0.3606, 0.9041]]}, "definitions": "The barrier for holes is the channel's valence edge less the insulator's, and that for electrons is the insulator's conduction edge less the channel's. By our own rule, the glass's valence edge passes over one filled level for every 20 anions, which in oxides usually puts it 0.2 to 0.7 eV under the highest, and with nitrogen can put it further. Its conduction edge passes over up to as many empty levels that are spread over fewer than ten atoms.", "run_times": ["r²SCAN and HSE06 on the channel in our DFT code, 2 runs (3 to 12 atoms): 10 to 58 s each on 16 vCPUs (AMD EPYC).", "melt, quench and vibrations of the glass with PET-MAD, 6 runs (91 atoms): 1,327 to 1,896 s each on 4 vCPUs (AMD EPYC).", "r²SCAN relaxation of the glass in our DFT code, 6 runs (91 atoms): 195 to 1,430 s each on 16 vCPUs (AMD EPYC, Intel Xeon).", "levels of the glass in our DFT code, once with HSE06 and twice with dielectric-dependent PBE0, 6 runs (91 atoms): 225 to 419 s each on 16 vCPUs (AMD EPYC).", "melt and quench of the film with PET-MAD, 16 runs (129 atoms): 1,557 to 2,532 s each on 4 vCPUs (AMD EPYC).", "relaxation of the sheet on the film with PET-MAD and D3, 16 runs (165 atoms): 388 to 920 s each on 4 vCPUs (AMD EPYC).", "r²SCAN+rVV10 relaxation of the stack in our DFT code, 16 runs (165 atoms): 110 to 252 s each on 16 vCPUs (AMD EPYC, Intel Xeon)."]}